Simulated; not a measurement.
{"formula": "CaPdIn2", "space_group": "Cmcm", "property": "dilute substitutional solute", "of": {"solute": "Mg"}, "method": {"name": "r²SCAN supercell, relaxed in a fixed cell and corrected for its strain", "program": "dft", "known_error": "In pure non-magnetic metals, plain r²SCAN missed 22 measured heats of solution by 0.13 eV on average and up to 0.5, 32 changes of volume by 0.6 Å³ and up to 3.8, with transition metals' the worst, and 18 bindings with a vacancy by 0.07 eV and up to 0.2, and all three heats at saturation were 0.3 to 0.7 eV too high; no compound was checked."}, "notes": ["One atom of Mg took the place of one of In or Ca or Pd in a supercell of 48 atoms that repeats every 10.4 Å, and the atoms were relaxed in the fixed cell. Each of three unlike sites was calculated."], "values": {"replaces": "In", "heat_of_solution_from_its_element_eV": -0.3, "chemical_potential_of_the_replaced_atom_for_that_heat_from_its_element_eV": -0.55, "heat_of_solution_at_saturation_eV": 0.05, "change_of_volume_Å3_per_solute_atom": 0.1}, "structure": {"cell": {"a": 4.471, "b": 10.432, "c": 7.799}, "sites": [["Ca", "4c", 0, 0.0659, 0.25], ["Pd", "4c", 0, 0.7836, 0.25], ["In", "8f", 0, 0.3548, 0.0532]], "relaxed_in": "r²SCAN", "starting_structure": "a calculated one from the Materials Project"}, "ground_state": {"method": "r²SCAN", "program": "dft", "energy_above_hull_meV_per_atom": 0, "magnetic_order": "none"}, "notes_on_the_results": {"notes": ["Its heat of solution on In is −0.30 eV, counted from hcp Mg (space group P6_3/mmc), so dissolving it gives off heat. That is for the growth of the host that favours the solute most, with a chemical potential, counted from the element at 0 K, of −0.55 eV for In, in equilibrium with solid CaPdIn from the Materials Project. The heat would be −0.21 eV on Ca and 0.62 eV on Pd, in the growth that favours each. So those differences needn't be site preferences. The Mg prefers the site of In to that of Ca by 0.36 eV where the host is grown poorest in In, the site of Ca to that of In by 0.25 eV where it is poorest in Ca, and the site of In to that of Ca by 0.78 eV where it is poorest in Pd. At saturation the heat on In is 0.05 eV, with chemical potentials, counted from the elements at 0 K, of −0.35 eV for Mg and −0.55 eV for In, in equilibrium with solid CaIn₂ from the Materials Project, solid CaPdIn from the Materials Project and solid MgPd from the Materials Project. The higher the heat at saturation, the less dissolves.", "With the Mg on In, relaxing moves the nearest atoms: 3 Pd by 0.01 Å outwards; 4 In by 0.04 Å inwards on average. The Mg ends 0.14 Å off the site, and as nearest neighbours has 3 Pd at 2.74 to 2.78 Å and 4 In at 3.02 to 3.21 Å. By the cell's stress and the host's bulk modulus, each atom of Mg would hardly change the crystal's volume, by 0.1 Å³. This state has no moments, and no run started with one on the solute.", "On Ca the Mg would change the volume by −6.8 Å³, and has 3 Pd at 2.80 to 3.09 Å and 10 In at 3.32 to 3.47 Å. On Pd it would change the volume by +10.6 Å³, and has 6 In at 2.85 to 2.92 Å and 3 Ca at 3.12 to 3.28 Å.", "No site between the atoms was calculated. Each cell was relaxed again after the Mg had been pushed 0.3 Å off its place, so that no symmetry could hold it. That gained no more than 0.02 eV. A lower form may still have been missed. Zero-point motion and the entropy of vibrations are left out."]}, "run_times": {"this_property": ["Choice of a supercell: 2 s on 16 vCPUs (AMD EPYC).", "r²SCAN single point, 9 runs: from 33 s (8 atoms, 864 k-points) to 2.8 min (48 atoms, 144 k-points) on 16 vCPUs (AMD EPYC), summing to 11 min.", "r²SCAN relaxation in a fixed cell, 9 runs (48 atoms, 16 k-points): from 28 s (4 steps) to 61 s (5 steps) on 16 vCPUs (AMD EPYC), summing to 6.2 min.", "Together these used 4.5 vCPU-hours.", "Its runs, timed or not, include those on the perfect crystal, but not any shared ones behind its elements' energies and its competing phases."]}}